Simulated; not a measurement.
{"formula": "Ba3Sr3AuZn2", "space_group": "Imm2", "property": "orbital make-up of the electronic states", "method": {"name": "r²SCAN, with Löwdin's projections of the states", "program": "our DFT code", "known_error": "In our tests on 61 crystals, our DFT code and VASP agreed within 0.05 eV on a centre and 1 point on a share nine times in ten, but another choice of orbitals often changes a share by 10 to 60% of itself, and typically moves a centre by 0.1 eV, or by 0.3 for an early metal's d and 0.7 for a metal's p."}, "notes": ["Our DFT code projects the states on free atoms' orbitals, made orthogonal by Löwdin's method, and our own script averages over energy, so counts and shares are approximate.", "The values leave out spin–orbit coupling.", "The remaining notes are on the crystal's structure and ground state.", "r²SCAN can give a metal moments that are too large, or that the real one lacks, and can choose the wrong order."], "caution": "The crystal's structure or ground state is in some doubt; see the notes after the results.", "structure": {"cell": {"a": 10.463, "b": 15.026, "c": 9.067}, "sites": [["Ba", "2a", 0, 0, 0], ["Ba", "2b", 0, 0.5, 0.4821], ["Ba", "4d", 0, 0.2003, 0.576], ["Ba", "4d", 0, 0.2987, 0.087], ["Sr", "4c", 0.2423, 0, 0.6452], ["Sr", "8e", 0.2419, 0.3704, 0.7646], ["Au", "2a", 0, 0, 0.3853], ["Au", "2b", 0, 0.5, 0.8939], ["Zn", "8e", 0.2482, 0.1637, 0.8968]], "relaxed_in": "r²SCAN", "starting_structure": "a calculated one from the Alexandria database"}, "values": {"filled_shells": null, "shares_at_the_fermi_level_percent": null}, "ground_state": {"method": "r²SCAN", "program": "our DFT code", "energy_above_hull_meV_per_atom": 84, "magnetic_order": "ferromagnetic", "kind_of_order_is_decided_in_this_method": false}, "notes_on_the_results": {"notes": ["A run for this analysis departs from the ground state's: a moment differs by 0.79 μB. So one of the two isn't converged, or they are in different states. For that reason its figures, which follow, don't count as the crystal's values. Filled states per atom, of the shells that this analysis covers, with their centre, and in brackets their mean energies around the 10% and the 90% mark: Ba 5p, 6.0 electrons at −14.44 eV (−14.55 to −14.33); Au 5d, 9.9 electrons at −4.48 eV (−4.58 to −4.40); Zn 3d, 10.0 electrons at −7.19 eV (−7.22 to −7.15). Energies are from the Fermi level, and states are counted down to −12 eV, or −17 for Ba 5p and Zn 3d. A shell may have gaps between its marks, and a little weight in a distant band can pull either one far out.", "A run for this analysis departs from the ground state's: a moment differs by 0.79 μB. So one of the two isn't converged, or they are in different states. For that reason its figures, which follow, don't count as the crystal's values. States at the Fermi level, per eV and per atom of each element: Ba 5d 1.140, Sr 4d 0.998, Au 5d 0.030 and Zn 3d 0.005. So the states there are 39% Ba 5d, 34% Sr 4d and 26% in other orbitals. The d shells of Ba and Sr are wide enough to take in part of their neighbours' states, so their shares can be too high. All the states, of both spins, per eV and atom: 0.966 at the Fermi level. Below it they average 0.991 over 0.3 eV and 0.691 over 1.5 eV, and above it 1.234 and 1.269. Within 1.5 eV of the Fermi level, and averaged over about 0.1 eV, that density is highest (1.77) at +1.45 eV. It is lowest (0.35) at −0.75 eV.", "The remaining notes are on the crystal's structure and ground state.", "The crystal's relaxation began in space group P-62m with 9 atoms in the primitive cell, and didn't keep that symmetry.", "The magnetic order is undecided, since the lowest states are too close to rank with confidence."]}, "run_times": {"this_property": ["Our DFT code, r²SCAN single point with density of states, 4 runs (18 atoms, 9×9×9 k-mesh for the density of states, spin-polarised): from 23 min (7×7×7 k-mesh) to 44 min (5×5×5 k-mesh) on 16 vCPUs, summing to 2.0 h.", "Of these, the runs added for the analysis of the shells (methods run: r²SCAN) used 18 vCPU-hours.", "Of these, the runs added for the analysis of the Fermi level (methods run: r²SCAN) used 15 vCPU-hours.", "A calculation may also rest on runs that weren't added for it."]}}